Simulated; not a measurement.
{"formula": "Y3RhPt2Zn3", "space_group": "P-62m", "property": "electric field gradients and quadrupole couplings", "method": {"name": "r²SCAN", "program": "dft", "known_error": "These runs use's own PAW data, which differ from the ground state's."}, "notes": ["The gradients are for atoms at rest. Vzz is the tensor's principal value of largest size. A coupling is the size of eQVzz/h, for the isotope's tabulated quadrupole moment Q (Stone, IAEA, INDC(NDS)-0833, 2021).", "Spin–orbit coupling is left out, which can move the gradients at and beside Pt. In our tests it moved some heavy elements' by next to nothing, and Bi's in Bi₂Se₃ by over half.", "We haven't compared a gradient at Pt with measurement, so the known error doesn't cover it."], "caution": "Some of these results are doubtful; see the notes after them.", "structure": {"cell": {"a": 7.186, "c": 3.882}, "sites": [["Y", "3f", 0.4022, 0, 0], ["Rh", "1a", 0, 0, 0], ["Pt", "2d", "1/3", "2/3", 0.5], ["Zn", "3g", 0.7568, 0, 0.5]], "relaxed_in": "r²SCAN", "starting_structure": "a calculated one from the Open Quantum Materials Database"}, "values": {"sites": {"Y": {"Vzz_1e21_V_per_m2": 2.16, "asymmetry": 0.27}, "Rh": {"Vzz_1e21_V_per_m2": null}, "Pt": {"Vzz_1e21_V_per_m2": 23.0, "asymmetry": 0.0, "Vzz_axis": "along c"}, "Zn": {"Vzz_1e21_V_per_m2": 1.98, "asymmetry": 0.69, "isotope": "67Zn", "quadrupole_coupling_size_MHz": 5.84, "highest_NQR_line_MHz": 1.63}}}, "ground_state": {"method": "r²SCAN", "program": "dft", "energy_above_hull_meV_per_atom": 9, "magnetic_order": "none"}, "notes_on_the_results": {"notes": ["In 10²¹ V/m², Vzz comes out as +0.53 (asymmetry 0.00) at Rh. That isn't given as a value, since it changes much with the k-points.", "By Löwdin's projections in the DFT code, Pt's d orbitals hold 9.13 electrons, and dxy + dx²−y² − (dxz + dyz)/2 − dz² is +0.03, with z along the axis of Vzz. These counts move charge from anions to cations, so they compare only between sites with like neighbours, and to about 0.03 electron. A positive imbalance makes Vzz more positive, but uneven p orbitals, which aren't counted, often outweigh it.", "The gradient at Pt is what is left of large parts that cancel.", "At Y and Zn, a coarser mesh of k-points may change the gradient by up to a quarter, or by 0.04 × 10²¹ V/m² where it is small."]}, "run_times": {"this_property": ["r²SCAN single point with electric field gradients (9 atoms, 3,024 k-points): 2.5 min on 4 vCPUs (Intel Xeon).", "r²SCAN single point with electric field gradients on a coarser k-mesh as a check (9 atoms, 1,296 k-points): 2.0 min on 4 vCPUs (Intel Xeon).", "r²SCAN single point (9 atoms, 637 k-points): 28 s on 4 vCPUs (AMD EPYC).", "Together these used 20 vCPU-minutes."]}}